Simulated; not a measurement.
{"formula": "BaGa2As2", "space_group": "P2_1/c", "property": "point defect", "of": {"defect": "Ga vacancy", "site": ["Ga", "4e", 0.4378, 0.0137, 0.7593]}, "method": {"name": "HSE06 supercell at one k-point, with the atoms held where r²SCAN+rVV10 left them after a search in PBEsol, and corrected for its size", "program": "VASP 6.6.1, with our DFT code for the band gap and the permittivities, and pydefect 0.10.1 for the correction", "known_error": "This sort of defect wasn't checked systematically, but donors' levels deeper than 0.1 eV were 0.3 eV from measured ones on average, and anion vacancies' 0.5 eV."}, "notes": ["Charges from +3 to −3 were calculated, in a supercell of 60 atoms whose images lie 9.9 Å apart. There, at one mean-value k-point, away from Γ, VASP relaxed 24 defect structures with PBEsol, and then, with r²SCAN+rVV10, the best at each charge that the defect held. A relaxation stops, often at its first step in the second functional, once it is predicted to gain under 4 meV more in the first or 8 meV in the second, and that gain is counted. One that runs out of steps may have up to 50 meV left. The size correction (after Kumagai and Oba) uses a static permittivity of 18 to 21 by axis. Of two sites it is on the one that is lowest at a charge of +1, by 0.44 eV in PBEsol. Its other charges were started only there, and on another site its levels may differ.", "The remaining notes are on the crystal's structure and ground state.", "The gap in r²SCAN+rVV10 is typically 20 to 30% too narrow, by our tests."], "caution": "Some of these results are doubtful; see the notes after them.", "values": {"host_band_gap_eV": 1.73, "stable_charges": null, "transition_levels": [{"charges": "+1/-1", "above_valence_band_eV": null, "below_conduction_band_eV": null}, {"charges": "-1/-3", "above_valence_band_eV": 1.1, "below_conduction_band_eV": 0.63}]}, "structure": {"cell": {"a": 7.475, "b": 9.888, "c": 7.627, "beta": 115.39}, "sites": [["Ba", "4e", 0.0867, 0.1009, 0.2808], ["Ga", "4e", 0.4378, 0.0137, 0.7593], ["Ga", "4e", 0.4446, 0.7101, 0.8691], ["As", "4e", 0.2351, 0.6805, 0.0488], ["As", "4e", 0.2881, 0.1106, 0.9695]], "relaxed_in": "r²SCAN+rVV10", "starting_structure": "a measured one from the Crystallography Open Database"}, "ground_state": {"method": "r²SCAN+rVV10", "program": "our DFT code", "energy_above_hull_meV_per_atom": 0, "magnetic_order": "none"}, "notes_on_the_results": {"notes": ["VASP then ran HSE06 on four of the defect's structures and on the perfect cell, with the atoms held. Those are the states that were stable in r²SCAN or might become so, and the hybrid hasn't tested any other charge. The valence-band top is the perfect cell's highest level, moved by r²SCAN's step from its k-point to the true top, and the gap of 1.7 eV is HSE06's by our DFT code.", "As the Fermi level rises through the gap, the defect's charge seems to go from +1 to −1, then −3. (+1/−1) isn't settled: at a charge of 0, the search for a trapped hole found only one that is spread over many atoms, whose depth this method can't give. Whatever that state's energy, the charges +1 and −1 cross 0.50 eV above the valence-band top and 1.23 eV below the conduction-band bottom, so the acceptor level is at least that deep. The charge of +1 may not be stable at all, since the state at a charge of 0 may lie lower. (−1/−3) lies 1.10 eV above the valence-band top and 0.63 eV below the conduction-band bottom. It takes more than one electron at once, but there the charge −2 lies 0.06 eV higher, so near that a negative U isn't shown.", "Counting from the valence-band top, the study from r²SCAN+rVV10's energies, in the same gap, has (+1/−1) unsettled at 0.42 eV; (−1/−3) at 1.04 eV. Not all of that study's levels are settled.", "At a charge of +1, its nearest Ga (at first 2.50 Å away) moves about 0.55 Å outwards, and its 3 nearest As (at first 2.51 to 2.54 Å away) move by up to 0.2 Å outwards and 0.7 Å inwards, and two As have formed a bond of 2.51 Å. At a charge of −1, one Ga atom nearby moves 2.3 Å, into the empty site (so that the vacancy is then on that atom's site), and then has 4 As at 2.48 to 2.68 Å. At a charge of −3, one Ga atom nearby moves 1.7 Å, to lie between two empty sites, and then has 3 As at 2.75 to 2.83 Å.", "At a charge of −1 the vacancy has moved from the site that is named to a neighbouring one, which may be of another kind. Only the nearest neighbours are listed, so longer bonds may be left out.", "The study in r²SCAN has these doubts, which the hybrid hasn't tested. Two or more of the vacancy's holes can bond the anions around it in many ways, and the search began from few of those. In our tests on cations' vacancies a wider one lowered some states by over 1 eV, and changed the stable charges of 25 of 38, mostly by adding a positive one low in the gap. So at the charges that hold that many holes the energy may be too high, and a stable charge or a level may be missing or wrong.", "The remaining notes are on the crystal's structure and ground state.", "Learned potentials relaxed some other structures of this formula and put them higher, and DFT didn't calculate them, so one may still be lower."]}, "run_times": {"this_property": ["Our DFT code, r²SCAN single point, 2 runs (20 atoms): 14 s (3×3×3 k-mesh) and 37 s (90 k-points) on 4 vCPUs.", "Our DFT code, r²SCAN single point with band energies, 4 runs (20 atoms): from 20 s (3×3×3 k-mesh, bands at 26 k-points) to 63 s (3×3×3 k-mesh, bands at 44 k-points) on 4 vCPUs, summing to 2.4 min.", "Our DFT code, r²SCAN single point with band energies, 2 runs (20 atoms, 3×3×3 k-mesh): 9 s (bands at 17 k-points) and 13 s (bands at 44 k-points) on 16 vCPUs (AMD EPYC).", "Our DFT code, HSE06 single point with band energies (20 atoms, 3×3×3 k-mesh, bands at 4 k-points): 3.0 min on 32 vCPUs (AMD EPYC).", "Our DFT code, r²SCAN DFPT Γ-point phonons, permittivity and Born charges with their ground state (20 atoms, 45 k-points, 144-point k-mesh for the density and further k-points of its own for the field's response): 14 s on one H100 GPU.", "pydefect, finite-size charge corrections, 29 runs: 2 to 3 s each on 4 vCPUs (AMD EPYC), summing to 78 s.", "Its runs, timed or not, include those on the perfect crystal, and the semilocal search for the defect's structures."]}}